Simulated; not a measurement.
{"formula": "CsGeBr3", "space_group": "R3m", "property": "relaxed structure and ground state", "method": {"name": "RPBE", "program": "dft", "in_general": "The crystal is relaxed with density functional theory in a plane-wave PAW code, using RPBE, a GGA functional, with spin. DFT starts from a learned potential's guess (PET-MAD or PET-OMat) where that lies near the starting structure, and from the starting structure too where the guess goes far. A few collinear magnetic orders are tried wherever a moment survives, and the relaxation keeps the starting symmetry unless such an order lowers it. All this is at 0 K, for perfectly ordered crystals, without zero-point energy, spin–orbit coupling, a Hubbard U or long-range dispersion forces."}, "structure": {"cell": {"a": 8.248, "c": 12.786}, "sites": [["Cs", "3a", 0, 0, 0], ["Ge", "3a", 0, 0, 0.5229], ["Br", "9b", 0.1552, 0.8448, 0.4255]], "relaxed_in": "RPBE", "starting_structure": "a calculated one from the Materials Project", "before_relaxation": {"space_group": "R3m", "cell": {"a": 7.939, "c": 10.005}, "sites": [["Cs", "3a", 0, 0, 0], ["Ge", "3a", 0, 0, 0.4758], ["Br", "9b", 0.1589, 0.8411, 0.3452]]}}, "values": {"volume_Å3_per_atom": 50.22, "density_g_per_cm3": 2.94, "formation_energy_eV_per_atom": -1.145, "band_gap_eV": 2.75, "least_direct_gap_eV": 2.75, "magnetic_order": "none"}, "notes_on_the_results": {"notes": ["Relaxed CsGeBr₃: space group R3m, 5 atoms in the primitive cell, 50.22 Å³ per atom, 2.94 g/cm³", "Neighbours: Cs has 9 Br (3 at 4.00 and 6 at 4.29 Å). Ge has 3 Br at 2.54 Å [GeBr₃ trigonal pyramid]. Br has 1 Ge at 2.54 Å and 3 Cs (1 at 4.00 and 2 at 4.29 Å).", "DFT ends in this structure from a learned potential's guess, which lay near the starting structure.", "Formation energy: −1.145 eV per atom, from bcc Cs (space group Im-3m), Ge (space group Fd-3m) and solid Br₂ (space group Cmce).", "Magnetism: no moments survive from a start with parallel spins.", "Band gap (RPBE): 2.75 eV, direct, at the zone-boundary point k = (0, 0, 1.5). Here k is in the reciprocal axes of the conventional cell."]}, "run_times": {"this_calculation": ["RPBE single point (5 atoms, 54 k-points, spin-polarised): 6 s on 4 vCPUs (AMD EPYC).", "RPBE relaxation, 3 runs (5 atoms): from 4 s (50 k-points, 2 steps) to 15 s (54 k-points, 16 steps) on 4 vCPUs (AMD EPYC), summing to 27 s.", "RPBE single point with band energies, 2 runs (5 atoms, 50 k-points): 5 s (bands at 3 k-points) and 8 s (bands at 45 k-points) on 4 vCPUs (AMD EPYC).", "Together these used 3.1 vCPU-minutes."]}}